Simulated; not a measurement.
{"formula": "Si2ON2", "space_group": "Cmc2_1", "property": "point defect", "of": {"defect": "Mn on Si's site"}, "method": {"name": "r²SCAN supercell at one k-point, searched from several starting structures in PBEsol, corrected for its size, and set against HSE06's band edges, with the energies of the states that are stable or nearly so from a larger supercell of 160 atoms", "program": "VASP 6.6.1, with our DFT code for the band edges and the permittivity, and pydefect 0.10.1 for the correction", "known_error": "Twenty-nine levels of Ti to Cu, nearly all in tetrahedral semiconductors, were 0.2 eV from measured ones on average, but both in gaps of over 3.5 eV were 0.8 too high; formation energies were 0.5 eV off for Schottky and Frenkel pairs, nearly all in halides, and a like calculation of neutral oxygen vacancies was 0.8 eV off; those tests had no larger supercell. This method failed a later check on 3d metals on a host atom's site, though it would have passed without the cases in Ge. It missed 8 of 35 measured levels, and we allowed at most a fifth. With each missed one put at a band edge, it was off by 19% of the gap on average, and a guess of mid-gap by 23%. That leaves out 10 more, which it hadn't been run for. Of the 19 in hosts other than Ge it missed 1, and was off by 10%, against that guess's 24%."}, "notes": ["Charges from +3 to −3 were calculated, in a supercell of 80 atoms whose images lie 10.5 Å apart. There, at one mean-value k-point, away from Γ, VASP relaxed 56 defect structures with PBEsol, and then, with r²SCAN, the best at each charge that the defect held. A relaxation stops, often at its first step in the second functional, once it is predicted to gain under 4 meV more in the first or 8 meV in the second, and that gain is counted. One that runs out of steps may have up to 50 meV left. The size correction (after Kumagai and Oba) uses a static permittivity of 5.3 to 6.4 by axis.", "The remaining notes are on the crystal's structure and ground state.", "The gap in r²SCAN is typically 20 to 30% too narrow, by our tests."], "caution": "Some of these results are doubtful; see the notes after them.", "structure": {"cell": {"a": 8.885, "b": 5.501, "c": 4.856}, "sites": [["Si", "8b", 0.1768, 0.1506, 0], ["O", "4a", 0, 0.2108, 0.0513], ["N", "8b", 0.2183, 0.1241, 0.6552]], "relaxed_in": "r²SCAN", "starting_structure": "a measured one from the Crystallography Open Database"}, "values": {"host_band_gap_eV": 6.61, "stable_charges": [1, 0, -1, -2], "further_charges_may_be_stable": true, "transition_levels": [{"charges": "+1/0", "above_valence_band_eV": 1.56, "below_conduction_band_eV": 5.04}, {"charges": "0/-1", "above_valence_band_eV": 2.66, "below_conduction_band_eV": 3.95}, {"charges": "-1/-2", "above_valence_band_eV": 4.15, "below_conduction_band_eV": 2.46}], "formation_energy_with_fermi_level_at_valence_band_top_eV": {"+1": 1.42, "0": 2.98, "-1": 5.64, "-2": 9.79, "-3": 16.51}, "formation_energy_with_fermi_level_in_mid_gap_eV": 2.34, "growth_for_these_energies": {"favours_the_defect": "most", "chemical_potentials_from_elements_at_0_K_eV": {"Mn": -0.42, "Si": -1.71}, "in_equilibrium_with": ["N₂ gas at 1000 K and 1 bar", "solid SiO₂ from the Materials Project", "solid MnSiN₂ from our own calculations"]}, "unpaired_electrons": {"+1": 2, "0": 3, "-1": 4, "-2": 5}, "capture_of_a_carrier": {"charge_before": 0, "captures": "electron", "zero_phonon_line_eV": 3.94, "relaxation_energy_eV": 0.92, "mean_phonon_energy_meV": 104, "huang_rhys_factor": 8.9, "classical_barrier_to_nonradiative_capture_eV": 2.47, "emission_peak_if_radiative_eV": 3.02, "emission_width_at_300_K_eV": 0.74}}, "ground_state": {"method": "r²SCAN", "program": "our DFT code", "energy_above_hull_meV_per_atom": 0, "magnetic_order": "none"}, "notes_on_the_results": {"notes": ["Aligned by the mean electrostatic potential, HSE06's valence-band top lies 0.71 eV below r²SCAN's, and its conduction-band bottom 0.27 eV above r²SCAN's, whose gap is 5.63 eV with the supercell's settings. Unless it is said below, a deep level stays put while those edges move, so its depth changes by that edge's shift.", "With r²SCAN, VASP also relaxed the states that are stable or nearly so in a larger supercell, of 160 atoms whose images lie 13.2 Å apart, and corrected them likewise. That changed their energies by −0.03 eV at +1, −0.01 eV at 0, −0.04 eV at −1, −0.20 eV at −2 and −0.08 eV at −3. The results include those changes, while the structures, the relaxation that follows a capture and any other state's energy are the first cell's. Counting from the valence-band top, the first cell alone gave (+1/0) at 1.54 eV; (0/−1) at 2.69 eV; (−1/−2) at 4.30 eV; (−2/−3) at 6.60 eV. A still larger cell might move (−1/−2) by up to as much again, either way.", "At a charge of +1, with two unpaired electrons and 93% of the atoms' spin on one Mn, it has 1 O at 1.70 Å and 3 N at 1.77 Å, where Si had 1 O at 1.62 Å and 3 N at 1.72 Å. At a charge of 0, with three unpaired electrons and 93% of the atoms' spin on one Mn, it has 1 O at 1.78 Å and 3 N at 1.84 Å, where Si had 1 O at 1.62 Å and 3 N at 1.72 Å. At a charge of −1, with four unpaired electrons and 95% of the atoms' spin on one Mn, it has 1 O at 1.83 Å and 3 N at 1.88 to 1.95 Å, where Si had 1 O at 1.62 Å and 3 N at 1.72 Å. At a charge of −2, with five unpaired electrons and 95% of the atoms' spin on one Mn, it has 1 O at 1.92 Å and 3 N at 1.98 to 2.02 Å, where Si had 1 O at 1.62 Å and 3 N at 1.72 Å.", "At a charge of 0 the defect can capture an electron from the conduction-band bottom, which frees 3.94 eV. The atoms then move, by 1.5 amu^½ Å in mass-weighted distance, and give 0.92 eV to phonons, so the emission peaks at 3.02 eV. Of that relaxation, 0.29 eV is the correction for the cell's size, mostly for the ions' polarisation beyond it. The motion and its forces are only those within the cell. By the forces that set off that motion, the phonons' mean energy is 104 meV, and so the Huang–Rhys factor is 8.9. That makes the band 0.73 eV wide at half its height in the cold, and 0.74 eV at 300 K. The two states' parabolas cross 2.5 eV up, which is the classical barrier to capture without light. Any error in HSE06's gap passes into these energies. Stiff modes rule the phonons' mean energy, so the Huang–Rhys factor is a lower bound. This isn't the light of a transition within Mn's own d or f shells, which wasn't calculated. The electron is taken from its band's edge, though by this method it first traps itself in this crystal, by perhaps 0.17 eV, which would lower the zero-phonon line by as much. In our tests in GaN, this method's emission peaks were 0.15 to 0.9 eV too low.", "Where Mn has a partly filled d or f shell, its levels are less sure, since r²SCAN misplaces such a shell. At a charge of +3 a state with two unpaired electrons lay lowest in PBEsol, but had some of its charge in a band. So the one that was kept, with no unpaired electrons, may be an excited state, and that charge more stable than it seems.", "With the Fermi level at the valence-band top, the formation energy is 2.90 eV at a charge of +3. By these runs that charge is never stable, and in a larger cell the defect may not keep it.", "N₂ and O₂ are taken as no richer than at 1000 K and 1 bar, and all else is at 0 K. With the Fermi level less than 1.71 eV below the conduction-band bottom its energy is below zero, so it would form until it had pushed the Fermi level back.", "The size correction reaches 2.7 eV in the first supercell, so the energy at a charge of −3 is less sure. Only the nearest neighbours are listed, so longer bonds may be left out. HSE06 often makes so wide a gap too narrow, by a few tenths of an eV or, in the widest, by over 2 eV, so levels may lie further from one edge or both than is given, and one just inside the true gap may be missed. The edges' error also passes into the formation energies of charged states, and of those with a shallow or localised carrier.", "The functionals r²SCAN and HSE06 agree that this defect can turn positive (a donor level) or negative (an acceptor level), and that it is stable at a charge of +1, 0, −1 and −2. A level counts here however deep it is, and needn't dope the crystal. Further charges may be stable in each. The defect has no settled list of charges in DD-RSH-CAM. Of the levels that can be compared, (+1/0) differs most: r²SCAN and HSE06 put it 24% and 15% of the way up their gaps, and differ by 9% of the gap. Levels that aren't settled in DD-RSH-CAM are left out of this comparison, and the functionals may differ more on those. These results aren't independent: each hybrid starts from r²SCAN's structures and spins and tries no other charge, and r²SCAN takes HSE06's band edges.", "Across a series of dopants on Si's site in this crystal, r²SCAN, HSE06 and DD-RSH-CAM mostly agree on the trend of the levels that all three give as values. Among 9 dopants, 36 pairs of those levels have the same charges and lie at least 5% of the gap apart in some functional, and all three put 34 of these pairs in the same order. That leaves out any level that one of them doesn't settle, on which they may agree less. On whether a dopant can turn positive, negative, both or neither anywhere in the gap, they agree for 6 of the 7 whose stable charges all three give."]}, "run_times": {"this_property": ["Our DFT code, r²SCAN single point (10 atoms, 72 k-points): 4 s on 4 vCPUs (AMD EPYC).", "Our DFT code, HSE06 single point with band energies (10 atoms, 60 k-points, bands at 2 k-points): 28 s on 16 vCPUs (AMD EPYC).", "Our DFT code, r²SCAN single point with band energies (10 atoms, 180 k-points, bands at 4 k-points): 5 s on 4 vCPUs (AMD EPYC).", "Our DFT code, r²SCAN DFPT Γ-point phonons, permittivity and Born charges with their ground state (10 atoms, 72 k-points, further k-points of its own for the field's response): 14 s on 16 vCPUs (AMD EPYC).", "pydefect, finite-size charge corrections, 64 runs: 1 to 4 s each on 4 vCPUs, summing to 2.3 min.", "Its runs, timed or not, include those on the perfect crystal, and any on an element, but not those behind its hull of competing phases."]}}